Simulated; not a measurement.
{"formula": "Ba2SrSeO6", "space_group": "Fm-3m", "property": "point defect", "of": {"defect": "K on Ba's site"}, "method": {"name": "HSE06 supercell at one k-point, with the atoms held where r²SCAN left them after a search in PBEsol, and corrected for its size", "program": "VASP 6.6.1, with our DFT code for the band gap and the permittivities, and pydefect 0.10.1 for the correction", "known_error": "Only two deep acceptors' levels were checked, which were 0.06 and 0.13 eV deeper than measured; it binds localised holes less deeply than our study in r²SCAN, by up to 2 eV in the widest gaps."}, "notes": ["Charges from +1 to −1 were calculated, in a supercell of 60 atoms whose images lie 10.3 Å apart. There, at one mean-value k-point, away from Γ, VASP relaxed nine defect structures with PBEsol, and then, with r²SCAN, the best at each charge that the defect held. A relaxation stops, often at its first step in the second functional, once it is predicted to gain under 4 meV more in the first or 8 meV in the second, and that gain is counted. One that runs out of steps may have up to 50 meV left. The size correction (after Kumagai and Oba) uses a static permittivity of 16.8.", "This K has no valence electron left to give once the defect's charge is −1, so at +1 the further holes are on the host's atoms. Only the nearest neighbours are listed, so longer bonds may be left out.", "The remaining notes are on the crystal's structure and ground state.", "The gap in r²SCAN is typically 20 to 30% too narrow, by our tests."], "caution": "Some of these results are doubtful; see the notes after them.", "values": {"host_band_gap_eV": 4.57, "stable_charges": null, "transition_levels": [{"charges": "+1/0", "above_valence_band_eV": null, "below_conduction_band_eV": null}, {"charges": "0/-1", "above_valence_band_eV": null, "below_conduction_band_eV": null}]}, "structure": {"cell": {"a": 8.379}, "sites": [["Ba", "8c", 0.25, 0.25, 0.25], ["Sr", "4a", 0, 0, 0], ["Se", "4b", 0.5, 0.5, 0.5], ["O", "24e", 0.2838, 0, 0]], "relaxed_in": "r²SCAN", "starting_structure": "a calculated one from the Materials Project"}, "ground_state": {"method": "r²SCAN", "program": "our DFT code", "energy_above_hull_meV_per_atom": 0, "magnetic_order": "none"}, "notes_on_the_results": {"notes": ["VASP then ran HSE06 on three of the defect's structures and on the perfect cell, with the atoms held. Those are the states that were stable in r²SCAN or might become so, and the hybrid hasn't tested any other charge. The valence-band top is the perfect cell's highest level, moved by r²SCAN's step from its k-point to the true top, and the gap of 4.6 eV is HSE06's by our DFT code.", "As the Fermi level rises through the gap, the defect's charge seems to go from +1 to 0, then −1. (+1/0) isn't settled: at a charge of 0, the study in r²SCAN, with self-interaction taken out, traps its hole, and the hybrid binds it less than that study does, and by under 0.6 eV if at all, on a structure from that study. The charge of +1 may not be stable at all, since the state at a charge of 0 may lie lower. (0/−1) isn't settled: at a charge of 0, the study in r²SCAN, with self-interaction taken out, traps its hole, and the hybrid binds it less than that study does, and by under 0.6 eV if at all, on a structure from that study. Whatever that state's energy, the charges +1 and −1 cross 0.41 eV above the valence-band top and 4.16 eV below the conduction-band bottom, so the acceptor level is at least that deep.", "Counting from the valence-band top, the study from r²SCAN's energies, in the same gap, has (0/−1) at 0.85 eV. That study's energy at a charge of 0 isn't plain r²SCAN's, whose self-interaction tends to spread a carrier. The trapped hole's energy is taken from its orbital, as calculated in the same structure without that carrier.", "At a charge of −1, it has 12 O at 3.03 to 3.06 Å, 4 Sr at 3.56 Å and 4 Se at 3.67 Å, where Ba had 12 O at 2.98 Å, 4 Sr at 3.63 Å and 4 Se at 3.63 Å. At a charge of +1, it has 12 O at 2.74 to 3.27 Å, 4 Sr at 3.34 to 3.67 Å and 3 Se at 3.58 to 3.66 Å, where Ba had 12 O at 2.98 Å, 4 Sr at 3.63 Å and 4 Se at 3.63 Å (of which 1 Se is now 4.01 Å away), and two O have formed a bond of 1.51 Å.", "With self-interaction taken out, the study in r²SCAN traps a hole 0.85 eV from the valence-band top, at a charge of 0. Methods can differ by half an eV or more on such a carrier, even on one structure.", "These further numbers aren't settled. A state at a charge of 0 isn't counted, since a carrier is bound less than in r²SCAN with its self-interaction taken out. If it is counted, then by HSE06's own states, at +1, 0 and −1, (+1/0) lies 0.34 eV above the valence-band top, and (0/−1) lies 0.48 eV above the valence-band top.", "No starting structure put a second hole into the first one's distortion, so a state with two may lie lower than any here, which would deepen its level or add one.", "HSE06 often makes so wide a gap too narrow, by a few tenths of an eV or, in the widest, by over 2 eV, so levels may lie further from one edge or both than is given, and one just inside the true gap may be missed."]}, "run_times": {"this_property": ["Our DFT code, r²SCAN single point (10 atoms, 4×4×4 k-mesh): 4 s on 4 vCPUs (AMD EPYC 9R45).", "Our DFT code, HSE06 single point with band energies (10 atoms, 4×4×4 k-mesh, bands at 1 k-point): 20 s on 16 vCPUs (Intel Xeon).", "Our DFT code, r²SCAN single point with band energies (10 atoms, 5×5×5 k-mesh, bands at 4 k-points): 9 s on 4 vCPUs (Intel Xeon).", "Our DFT code, r²SCAN DFPT Γ-point phonons, permittivity and Born charges with their ground state (10 atoms, 4×4×4 k-mesh, further k-points of its own for the field's response): 54 s on 4 vCPUs (Intel Xeon Platinum 8488C).", "pydefect, finite-size charge corrections, 17 runs: 1 to 2 s each on 4 vCPUs (AMD EPYC), summing to 33 s.", "Its runs, timed or not, include those on the perfect crystal, and the semilocal search for the defect's structures."]}}